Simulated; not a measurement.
{"formula": "FeSb2", "space_group": "I4/mcm", "property": "plasma frequency and Fermi velocity", "method": {"name": "r²SCAN", "program": "The DFT code and BoltzTraP2 26.3.1", "known_error": "In our tests on 28 metals, its plasma frequencies missed the measured ones by 13% in the median and were mostly too high, most of all in the magnets Fe and FeSn, at 1.7 and 2.6 times the measured."}, "notes": ["BoltzTraP2 interpolated the bands from 7200 irreducible k-points. The sums over the Fermi surface are at 300 K, without spin–orbit coupling. The plasma frequency is Drude's, unscreened. All electrons are taken to have one mean free path λ, which isn't calculated. Correlations that make electrons heavier are left out.", "These are the figures of the magnetic order that is given, and can change much with that order.", "The remaining notes are on the crystal's structure and ground state.", "A real form can lie above another if it is made at high pressure or temperature. DFT can also misrank two forms, as r²SCAN puts rutile above anatase, and hcp Co above bcc.", "r²SCAN puts the magnetic metals Cr, Fe and Co too low in energy beside many of their compounds, so one that has been made can seem unstable, most of all where that element is among its competing phases.", "r²SCAN can give a metal moments that are too large, or that the real one lacks, and can choose the wrong order."], "caution": "The crystal's structure or ground state is in some doubt; see the notes after the results.", "values": {"plasma_frequency_eV": 5.16, "rms_fermi_velocity_1e5_m_per_s": 6.75, "resistivity_times_mean_free_path_1e-16_ohm_m2": 14.3, "lowest_plasma_frequency_eV": 4.92, "highest_plasma_frequency_eV": 5.61, "resistivity_times_mean_free_path_along_best_axis_1e-16_ohm_m2": 12.8, "resistivity_times_mean_free_path_along_worst_axis_1e-16_ohm_m2": 15.2, "spin_polarisation_of_current_percent": 51}, "structure": {"cell": {"a": 6.646, "c": 5.581}, "sites": [["Fe", "4a", 0, 0, 0.25], ["Sb", "8h", 0.1577, 0.6577, 0]], "relaxed_in": "r²SCAN", "starting_structure": "a calculated one from the Materials Project"}, "ground_state": {"method": "r²SCAN", "program": "dft", "energy_above_hull_meV_per_atom": 247, "magnetic_order": "ferromagnetic"}, "notes_on_the_results": {"notes": ["The plasma frequency is 4.92 eV in the ab plane and 5.61 along c, with a root mean square of 5.16.", "The resistivity times λ is 15.2 × 10⁻¹⁶ Ω m² in the ab plane and 12.8 along c, with a harmonic mean of 14.3.", "The mean plasma frequency is 4.49 eV for the majority spin and 2.54 eV for the minority spin, which add in squares. In these sums the two spins have 0.18 and 0.28 states per eV and atom, with root-mean-square velocities of 9.33 and 4.28 × 10⁵ m/s. With one relaxation time, the current's spin polarisation is 51%, in favour of the majority spin.", "The remaining notes are on the crystal's structure and ground state.", "Another structure of this formula, a measured one (COD 9012543) in space group Pnnm, lies 171 meV per atom below the crystal."]}, "run_times": {"this_property": ["r²SCAN single point with band energies, 21 runs (6 atoms, 9×9×9 k-mesh, spin-polarised): from 10 s (bands at 75 k-points) to 34 s (bands at 900 k-points) on 16 vCPUs (AMD EPYC), summing to 8.0 min.", "BoltzTraP2, band interpolation and Boltzmann transport, 5 runs (6 atoms): from 23 s (11 bands, 75 irreducible k-points) to 1.8 min (11 bands, 2,601 irreducible k-points) on 4 vCPUs (AMD EPYC), summing to 3.8 min.", "BoltzTraP2, band interpolation and Boltzmann transport (6 atoms, 12 bands, 7,200 irreducible k-points): 4.5 min on 32 vCPUs (Intel Xeon).", "Together these used 4.8 vCPU-hours."]}}